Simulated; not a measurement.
{"formula": "IrPtGe2", "space_group": "Pmc2_1", "property": "Mössbauer parameters", "of": {"nucleus": "193Ir"}, "method": {"name": "r²SCAN", "program": "dft", "known_error": "These runs use's own PAW data, which differ from the ground state's."}, "notes": ["Spin–orbit coupling is left out, which can move the gradients at and beside Ir and Pt. In our tests it moved some heavy elements' by next to nothing, and Bi's in Bi₂Se₃ by over half."], "structure": {"cell": {"a": 3.682, "b": 6.225, "c": 5.566}, "sites": [["Ir", "2a", 0, 0.0463, 0], ["Pt", "2b", 0.5, 0.4464, 0.008], ["Ge", "2a", 0, 0.3267, 0.6867], ["Ge", "2b", 0.5, 0.1555, 0.3098]], "relaxed_in": "r²SCAN", "starting_structure": "a calculated one from the Open Quantum Materials Database"}, "values": {"sites": {"Ir": {"isomer_shift_mm_per_s": -0.76, "quadrupole_splitting_mm_per_s": 2.14, "Vzz_1e21_V_per_m2": 13.2, "asymmetry": 0.55, "Vzz_axis": "along a"}}}, "ground_state": {"method": "r²SCAN", "program": "dft", "energy_above_hull_meV_per_atom": 0, "magnetic_order": "none"}, "notes_on_the_results": {"notes": ["The parameters are for atoms at rest. Velocities are for the γ ray of 73 keV. The splitting has the sign of eQVzz, for the ground level's tabulated quadrupole moment Q of +751 mb (Stone, IAEA, INDC(NDS)-0833, 2021).", "By Löwdin's projections in the DFT code, Ir's d orbitals hold 8.10 electrons, and dxy + dx²−y² − (dxz + dyz)/2 − dz² is −0.09, with z along the axis of Vzz. These counts move charge from anions to cations, so they compare only between sites with like neighbours, and to about 0.03 electron. A positive imbalance makes Vzz more positive, but uneven p orbitals, which aren't counted, often outweigh it.", "The isomer shift is against Ir metal, from the density at the nucleus by a straight line that is fitted to the measured shifts of 7 sites. So few sites make the known error itself unsure, and five of them are complex ions, which we calculated in salts of our own choice."]}, "run_times": {"this_property": ["r²SCAN single point with electric field gradients (8 atoms, 3,080 k-points): 79 s on 4 vCPUs (Intel Xeon).", "r²SCAN single point with electric field gradients on a coarser k-mesh as a check (8 atoms, 1,344 k-points): 1.9 min on 4 vCPUs (Intel Xeon).", "r²SCAN single point (8 atoms, 700 k-points): 49 s on 4 vCPUs (AMD EPYC).", "Together these used 16 vCPU-minutes."]}}